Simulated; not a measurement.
{"material": "Sn(100) on TiO₂(001) (brookite structure)", "family": "metal films on oxides and halides", "design": {"metal": "Sn(100)", "substrate": "brookite-TiO2(001)"}, "interface": "Sn(100) on TiO₂(001) (brookite structure)", "metal_structure": "β-tin", "model": "A clean film on a clean face, at 0 K. It is strained to a common cell with at least six of its atoms to a layer, and never to a smaller one or a multiple of that, even where the two lattices match, so it usually meets the face at many different sites. The work of adhesion is the work to part them, or twice the metal's surface energy if that is less. The contact angle follows from it by the Young–Dupré equation.", "method": "r²SCAN+rVV10 with PAW at 450 eV, in the DFT code. The learned potential PET-MAD searched for the face's reconstruction and the film's placing, and DFT relaxed the lowest that it found, with the ceramic's lower half held and the film's outer layers rigid. There is no dipole correction. Each material's crystal and surface energy, and an insulator's band edges, were calculated once beforehand, and aren't among this design's timed runs.", "check_against_measurements": {"summary": "The work of adhesion was compared with published wetting, mostly read at second hand (Harding 1970, Ogino 1973, Li 1992, Gladkikh 2015, and others). Nearly all is of liquid drops, whose works were divided by 0.78, the median ratio of the liquids' measured tensions to the calculated surface energies. On 46 pairs, changes were 0.73 J/m² off, against 0.84 for predicting none, but changes of substrate alone were no better than predicting none, and Fe, Co and Ni on silica came out about 1 J/m² too low. So the least change is supported only for a change of metal. A single contact angle, fitted to all pairs, does better, at 0.60. Pairs that reacted in the laboratory were left out, though some are allowed here, such as Ti on MgO. The angle was not scored, and the height and the barrier are unchecked. Three pairs that were found later, on Y₂O₃ and BaTiO₃, were missed by 0.4 to 0.6 J/m², and leave those figures nearly as they are. Only 16 of the listed crystals were compared, so the rest are unchecked, as are films of Sb, Bi and compounds.", "properties": {"work of adhesion": {"bar": "missed, with an error in a change of 0.73 J/m² where at most 0.45 was allowed, and 73% of signs right where 80% were needed", "least_change_taken_as_resolved": "0.8 J/m²"}}, "failed": {"a work of adhesion's change between two substrates": "an error in a change of 0.68 J/m², against a bar of 0.45 and 0.60 for predicting no change"}}, "known_limit": "The work to part is the strained film's, while the metal's surface energy is the unstrained one. The contact angle, the cap on the work of adhesion and any interface energy therefore mix the two, and may be biased where the strain changes the film's area by over 5%, as it does in this cell. The size of that bias wasn't calculated.", "warnings": ["To fit the cell, the film is strained by over 7% in one direction, far more than a thick film would hold. The work to part is that strained film's, while the metal's surface energy, which sets the contact angle and caps the work of adhesion, is the unstrained one.", "A barrier below about 1 eV may be no barrier at all, since r²SCAN's Fermi level stops near its own conduction edge, which lies up to 0.8 eV below HSE06's.", "There is no Hubbard U, and no spin unless the metal is a magnet, so electrons that pass to the oxide's cations are poorly described."], "caution": "Some of these results are doubtful; see the notes after them.", "work_of_adhesion_J_per_m2": 0.48, "work_to_part_J_per_m2": 0.48, "work_to_part_before_sides_relax_J_per_m2": 0.71, "work_to_part_by_PET_MAD_J_per_m2": 0.28, "given_back_as_sides_relax_J_per_m2": {"film": 0.05, "ceramic": 0.17}, "contact_angle_degrees": 101, "metal_surface_energy_J_per_m2": 0.59, "ceramic_surface_energy_mean_of_both_faces_J_per_m2": 1.31, "first_layer_above_highest_ceramic_atom_angstrom": 2.28, "first_layer_to_nearest_ceramic_atom": {"Sn–O": {"least_angstrom": 2.24, "mean_angstrom": 2.79, "film_atoms": 14, "film_atoms_near_the_least": 5, "near_means_within_angstrom": 0.35}, "Sn–Ti": {"least_angstrom": 2.97, "mean_angstrom": 3.54, "film_atoms": 14, "film_atoms_near_the_least": 3, "near_means_within_angstrom": 0.35}}, "in_the_top_angstrom_of_a_cell_of_the_bare_face": "4 O and 2 Ti", "area_angstrom2": 140.9, "film_principal_strains": [0.0867, 0.0005], "angle_as_laid_between_film_shortest_in_plane_bond_and_face_shortest_repeat_degrees": 25.5, "k_mesh": [3, 2, 1], "electron_barrier_with_HSE06_edges_eV": 0.52, "ceramic_HSE06_gap_on_its_mesh_eV": 3.87, "barrier_range_over_the_middle_atoms_eV": 0.53, "barrier_definition": "The bulk's HSE06 conduction edge, lined up on the electrostatic potential at the slab's middle atoms, less the slab's r²SCAN+rVV10 Fermi level. The range is the span of those atoms' line-ups. That span is between single sites of a thin, relaxed slab, and isn't the mean's error. In 173 test designs the innermost atoms alone moved the mean by at most about 0.25 eV.", "bulk_HSE06_and_r2SCAN_edges_seconds_on_16_CPUs": 169, "crystals": ["TiO₂ is indexed in Pbca, with a = 5.121 Å, b = 9.170 Å, c = 5.443 Å, as DFT relaxed it. It started from the Crystallography Open Database's entry 9009087, which PET-MAD relaxed first."], "structure_relaxed_by_PET_MAD": {"cell_angstrom": [[0.0, 9.17, 0.0], [-15.364, 0.0, 0.0], [0.0, 0.0, 32.161]], "elements": ["O", "O", "O", "O", "O", "O", "O", "O", "O", "O", "O", "O", "Ti", "Ti", "Ti", "Ti", "Ti", "Ti", "Ti", "Ti", "Ti", "Ti", "Ti", "Ti", "O", "O", "O", "O", "O", "O", "O", "O", "O", "O", "O", "O", "O", "O", "O", "O", "O", "O", "O", "O", "O", "O", "O", "O", "Ti", "Ti", "Ti", "Ti", "Ti", "Ti", "Ti", "Ti", "Ti", "Ti", "Ti", "Ti", "O", "O", "O", "O", "O", "O", "O", "O", "O", "O", "O", "O", "O", "O", "O", "O", "O", "O", "O", "O", "O", "O", "O", "O", "Ti", "Ti", "Ti", "Ti", "Ti", "Ti", "Ti", "Ti", "Ti", "Ti", "Ti", "Ti", "O", "O", "O", "O", "O", "O", "O", "O", "O", "O", "O", "O", "O", "O", "O", "O", "O", "O", "O", "O", "O", "O", "O", "O", "Ti", "Ti", "Ti", "Ti", "Ti", "Ti", "Ti", "Ti", "Ti", "Ti", "Ti", "Ti", "O", "O", "O", "O", "O", "O", "O", "O", "O", "O", "O", "O", "Sn", "Sn", "Sn", "Sn", "Sn", "Sn", "Sn", "Sn", "Sn", "Sn", "Sn", "Sn", "Sn", "Sn", "Sn", "Sn", "Sn", "Sn", "Sn", "Sn", "Sn", "Sn", "Sn", "Sn", "Sn", "Sn", "Sn", "Sn", "Sn", "Sn", "Sn", "Sn", "Sn", "Sn", "Sn", "Sn", "Sn", "Sn", "Sn", "Sn", "Sn", "Sn", "Sn", "Sn", "Sn", "Sn", "Sn", "Sn", "Sn", "Sn", "Sn", "Sn", "Sn", "Sn", "Sn", "Sn"], "positions_angstrom": [[-9.666, 4.658, 5.5], [-4.545, 4.658, 5.5], [-14.787, 4.658, 5.5], [-8.257, 0.072, 5.5], [-3.136, 0.072, 5.5], [-13.378, 0.072, 5.5], [-7.317, 6.68, 5.737], [-2.196, 6.68, 5.737], [-12.438, 6.68, 5.737], [-5.485, 2.095, 5.736], [-0.364, 2.095, 5.736], [-10.606, 2.095, 5.736], [-7.043, 1.218, 6.2], [-1.922, 1.218, 6.2], [-12.164, 1.218, 6.2], [-5.759, 5.803, 6.2], [-0.638, 5.803, 6.2], [-10.88, 5.803, 6.2], [-8.171, 7.882, 6.796], [-3.05, 7.882, 6.796], [-13.292, 7.882, 6.796], [-9.753, 3.297, 6.796], [-4.632, 3.297, 6.796], [-14.874, 3.297, 6.796], [-8.009, 2.518, 7.031], [-2.888, 2.518, 7.031], [-13.13, 2.518, 7.031], [-9.914, 7.103, 7.031], [-4.793, 7.103, 7.031], [-15.035, 7.103, 7.031], [-6.137, 4.498, 7.357], [-1.016, 4.498, 7.357], [-11.258, 4.498, 7.357], [-6.665, 9.082, 7.356], [-1.544, 9.082, 7.356], [-11.786, 9.082, 7.356], [-8.662, 4.518, 8.391], [-3.541, 4.518, 8.391], [-13.784, 4.518, 8.391], [-9.261, 9.103, 8.391], [-4.14, 9.103, 8.391], [-14.382, 9.103, 8.391], [-5.39, 2.433, 8.517], [-0.268, 2.433, 8.517], [-10.511, 2.433, 8.517], [-7.413, 7.018, 8.518], [-2.292, 7.018, 8.518], [-12.535, 7.018, 8.518], [-5.738, 8.009, 8.71], [-0.617, 8.009, 8.71], [-10.86, 8.009, 8.71], [-7.064, 3.425, 8.71], [-1.943, 3.425, 8.71], [-12.186, 3.425, 8.71], [-9.533, 1.182, 9.699], [-4.412, 1.182, 9.699], [-14.654, 1.182, 9.699], [-8.391, 5.767, 9.699], [-3.27, 5.767, 9.699], [-13.512, 5.767, 9.699], [-10.06, 6.699, 9.786], [-4.939, 6.699, 9.786], [-15.182, 6.699, 9.786], [-7.864, 2.114, 9.786], [-2.742, 2.114, 9.786], [-12.985, 2.114, 9.786], [-6.741, 4.675, 9.997], [-1.62, 4.675, 9.997], [-11.862, 4.675, 9.997], [-6.062, 0.09, 9.997], [-0.941, 0.09, 9.997], [-11.183, 0.09, 9.997], [-9.296, 4.675, 11.136], [-4.194, 4.657, 11.11], [-14.428, 4.669, 11.134], [-8.61, 0.073, 11.109], [-3.501, 0.08, 11.138], [-13.736, 0.088, 11.118], [-7.459, 6.696, 11.321], [-2.352, 6.704, 11.333], [-12.589, 6.707, 11.318], [-5.341, 2.11, 11.317], [-0.214, 2.121, 11.335], [-10.455, 2.127, 11.33], [-6.988, 1.165, 11.406], [-1.85, 1.156, 11.396], [-12.097, 1.178, 11.407], [-5.816, 5.753, 11.393], [-0.702, 5.769, 11.418], [-10.951, 5.754, 11.396], [-8.286, 7.996, 12.382], [-3.163, 8.011, 12.417], [-13.426, 8.004, 12.386], [-9.637, 3.438, 12.41], [-4.525, 3.41, 12.381], [-14.762, 3.431, 12.407], [-7.952, 2.418, 12.607], [-2.818, 2.421, 12.592], [-13.064, 2.43, 12.62], [-9.997, 7.036, 12.576], [-4.858, 6.995, 12.61], [-15.099, 7.019, 12.591], [-6.103, 4.472, 12.737], [-0.976, 4.501, 12.762], [-11.219, 4.502, 12.741], [-6.701, 9.059, 12.736], [-1.584, 9.074, 12.749], [-11.826, 9.092, 12.746], [-8.703, 4.468, 13.873], [-3.571, 4.48, 13.767], [-13.811, 4.48, 13.843], [-9.218, 9.076, 13.772], [-4.113, 9.039, 13.868], [-14.337, 9.07, 13.803], [-5.407, 2.457, 14.106], [-0.317, 2.492, 14.12], [-10.547, 2.488, 14.111], [-7.397, 7.048, 14.118], [-2.246, 7.041, 14.114], [-12.506, 7.083, 14.092], [-5.641, 7.821, 14.224], [-0.51, 7.86, 14.272], [-10.754, 7.873, 14.184], [-7.151, 3.281, 14.212], [-2.084, 3.223, 14.198], [-12.303, 3.244, 14.246], [-9.537, 1.225, 14.931], [-4.512, 1.192, 15.034], [-14.738, 1.193, 14.974], [-8.326, 5.802, 15.044], [-3.228, 5.77, 14.953], [-13.425, 5.806, 14.987], [-9.969, 6.65, 15.255], [-4.803, 6.62, 15.35], [-15.037, 6.613, 15.348], [-7.962, 2.067, 15.344], [-2.872, 2.01, 15.297], [-13.123, 2.067, 15.372], [-6.941, 4.588, 15.614], [-2.081, 4.537, 15.759], [-12.106, 4.623, 15.65], [-5.86, -0.03, 15.629], [-0.638, 0.01, 15.593], [-10.793, 0.06, 15.687], [-15.63, 15.177, 18.292], [-17.509, 8.313, 18.206], [-19.976, 11.295, 18.205], [-24.05, 6.805, 18.059], [-21.998, 13.558, 17.765], [-26.256, 9.22, 17.878], [-12.798, 11.481, 18.298], [-12.906, 7.098, 18.289], [-15.57, 10.547, 18.377], [-17.392, 12.858, 17.816], [-21.84, 8.93, 17.732], [-20.0, 6.596, 18.398], [-24.154, 11.497, 18.303], [-26.508, 13.864, 17.644], [-11.768, 5.916, 20.795], [-14.156, 8.662, 20.733], [-16.383, 11.609, 20.98], [-20.895, 7.721, 20.98], [-18.466, 13.892, 20.757], [-22.879, 9.989, 20.813], [-25.205, 12.747, 20.843], [-14.568, 13.989, 20.89], [-16.802, 7.225, 20.936], [-18.9, 9.967, 20.75], [-23.204, 5.815, 20.792], [-21.172, 12.536, 20.872], [-25.487, 8.499, 20.992], [-12.151, 10.875, 21.098], [-15.207, 14.625, 23.727], [-17.402, 8.075, 23.727], [-19.596, 10.695, 23.727], [-23.986, 6.766, 23.727], [-21.791, 13.315, 23.727], [-26.181, 9.385, 23.727], [-13.012, 12.005, 23.727], [-13.561, 8.076, 23.727], [-15.756, 10.695, 23.727], [-17.95, 13.315, 23.727], [-22.34, 9.385, 23.727], [-20.145, 6.766, 23.727], [-24.535, 12.005, 23.727], [-26.729, 14.625, 23.727], [-11.914, 6.11, 26.661], [-14.109, 8.73, 26.661], [-16.304, 11.35, 26.661], [-20.694, 7.42, 26.661], [-18.499, 13.97, 26.661], [-22.888, 10.04, 26.661], [-25.083, 12.66, 26.661], [-14.658, 13.97, 26.661], [-16.853, 7.421, 26.661], [-19.048, 10.04, 26.661], [-23.437, 6.111, 26.661], [-21.242, 12.66, 26.661], [-25.632, 8.73, 26.661], [-12.463, 11.35, 26.661]]}, "structure_relaxed_by_DFT": {"cell_angstrom": [[0.0, 9.17, 0.0], [-15.364, 0.0, 0.0], [0.0, 0.0, 32.161]], "elements": ["O", "O", "O", "O", "O", "O", "O", "O", "O", "O", "O", "O", "Ti", "Ti", "Ti", "Ti", "Ti", "Ti", "Ti", "Ti", "Ti", "Ti", "Ti", "Ti", "O", "O", "O", "O", "O", "O", "O", "O", "O", "O", "O", "O", "O", "O", "O", "O", "O", "O", "O", "O", "O", "O", "O", "O", "Ti", "Ti", "Ti", "Ti", "Ti", "Ti", "Ti", "Ti", "Ti", "Ti", "Ti", "Ti", "O", "O", "O", "O", "O", "O", "O", "O", "O", "O", "O", "O", "O", "O", "O", "O", "O", "O", "O", "O", "O", "O", "O", "O", "Ti", "Ti", "Ti", "Ti", "Ti", "Ti", "Ti", "Ti", "Ti", "Ti", "Ti", "Ti", "O", "O", "O", "O", "O", "O", "O", "O", "O", "O", "O", "O", "O", "O", "O", "O", "O", "O", "O", "O", "O", "O", "O", "O", "Ti", "Ti", "Ti", "Ti", "Ti", "Ti", "Ti", "Ti", "Ti", "Ti", "Ti", "Ti", "O", "O", "O", "O", "O", "O", "O", "O", "O", "O", "O", "O", "Sn", "Sn", "Sn", "Sn", "Sn", "Sn", "Sn", "Sn", "Sn", "Sn", "Sn", "Sn", "Sn", "Sn", "Sn", "Sn", "Sn", "Sn", "Sn", "Sn", "Sn", "Sn", "Sn", "Sn", "Sn", "Sn", "Sn", "Sn", "Sn", "Sn", "Sn", "Sn", "Sn", "Sn", "Sn", "Sn", "Sn", "Sn", "Sn", "Sn", "Sn", "Sn", "Sn", "Sn", "Sn", "Sn", "Sn", "Sn", "Sn", "Sn", "Sn", "Sn", "Sn", "Sn", "Sn", "Sn"], "positions_angstrom": [[-9.666, 4.658, 5.5], [-4.545, 4.658, 5.5], [-14.787, 4.658, 5.5], [-8.257, 0.072, 5.5], [-3.136, 0.072, 5.5], [-13.378, 0.072, 5.5], [-7.317, 6.68, 5.737], [-2.196, 6.68, 5.737], [-12.438, 6.68, 5.737], [-5.485, 2.095, 5.736], [-0.364, 2.095, 5.736], [-10.606, 2.095, 5.736], [-7.043, 1.218, 6.2], [-1.922, 1.218, 6.2], [-12.164, 1.218, 6.2], [-5.759, 5.803, 6.2], [-0.638, 5.803, 6.2], [-10.88, 5.803, 6.2], [-8.171, 7.882, 6.796], [-3.05, 7.882, 6.796], [-13.292, 7.882, 6.796], [-9.753, 3.297, 6.796], [-4.632, 3.297, 6.796], [-14.874, 3.297, 6.796], [-8.009, 2.518, 7.031], [-2.888, 2.518, 7.031], [-13.13, 2.518, 7.031], [-9.914, 7.103, 7.031], [-4.793, 7.103, 7.031], [-15.035, 7.103, 7.031], [-6.137, 4.498, 7.357], [-1.016, 4.498, 7.357], [-11.258, 4.498, 7.357], [-6.665, 9.082, 7.356], [-1.544, 9.082, 7.356], [-11.786, 9.082, 7.356], [-8.662, 4.518, 8.391], [-3.541, 4.518, 8.391], [-13.784, 4.518, 8.391], [-9.261, 9.103, 8.391], [-4.14, 9.103, 8.391], [-14.382, 9.103, 8.391], [-5.39, 2.433, 8.517], [-0.268, 2.433, 8.517], [-10.511, 2.433, 8.517], [-7.413, 7.018, 8.518], [-2.292, 7.018, 8.518], [-12.535, 7.018, 8.518], [-5.738, 8.009, 8.71], [-0.617, 8.009, 8.71], [-10.86, 8.009, 8.71], [-7.064, 3.425, 8.71], [-1.943, 3.425, 8.71], [-12.186, 3.425, 8.71], [-9.533, 1.182, 9.699], [-4.412, 1.182, 9.699], [-14.654, 1.182, 9.699], [-8.391, 5.767, 9.699], [-3.27, 5.767, 9.699], [-13.512, 5.767, 9.699], [-10.06, 6.699, 9.786], [-4.939, 6.699, 9.786], [-15.182, 6.699, 9.786], [-7.864, 2.114, 9.786], [-2.742, 2.114, 9.786], [-12.985, 2.114, 9.786], [-6.741, 4.675, 9.997], [-1.62, 4.675, 9.997], [-11.862, 4.675, 9.997], [-6.062, 0.09, 9.997], [-0.941, 0.09, 9.997], [-11.183, 0.09, 9.997], [-9.298, 4.685, 11.121], [-4.19, 4.669, 11.084], [-14.423, 4.676, 11.116], [-8.617, 0.089, 11.096], [-3.503, 0.094, 11.112], [-13.743, 0.1, 11.108], [-7.471, 6.708, 11.306], [-2.358, 6.705, 11.313], [-12.6, 6.712, 11.31], [-5.333, 2.119, 11.297], [-0.204, 2.126, 11.323], [-10.449, 2.126, 11.326], [-6.988, 1.179, 11.435], [-1.85, 1.177, 11.43], [-12.092, 1.192, 11.439], [-5.823, 5.767, 11.422], [-0.708, 5.776, 11.438], [-10.953, 5.772, 11.44], [-8.327, 7.998, 12.387], [-3.199, 8.013, 12.409], [-13.451, 8.013, 12.397], [-9.608, 3.445, 12.422], [-4.487, 3.409, 12.37], [-14.729, 3.433, 12.412], [-7.928, 2.448, 12.523], [-2.802, 2.457, 12.526], [-13.052, 2.447, 12.567], [-10.01, 7.063, 12.511], [-4.875, 7.022, 12.533], [-15.117, 7.04, 12.52], [-6.096, 4.488, 12.722], [-0.967, 4.51, 12.759], [-11.215, 4.503, 12.745], [-6.706, 9.073, 12.734], [-1.586, 9.075, 12.732], [-11.829, 9.097, 12.746], [-8.709, 4.441, 13.868], [-3.575, 4.5, 13.749], [-13.817, 4.469, 13.849], [-9.218, 9.079, 13.791], [-4.099, 9.028, 13.842], [-14.329, 9.05, 13.834], [-5.368, 2.463, 14.055], [-0.292, 2.486, 14.096], [-10.525, 2.467, 14.118], [-7.421, 7.046, 14.071], [-2.282, 7.026, 14.072], [-12.528, 7.064, 14.064], [-5.685, 7.878, 14.202], [-0.551, 7.879, 14.236], [-10.794, 7.915, 14.213], [-7.105, 3.313, 14.19], [-2.038, 3.29, 14.209], [-12.278, 3.26, 14.261], [-9.528, 1.224, 14.989], [-4.485, 1.203, 15.016], [-14.767, 1.189, 15.013], [-8.319, 5.805, 15.042], [-3.259, 5.785, 14.962], [-13.428, 5.81, 15.008], [-9.98, 6.637, 15.178], [-4.85, 6.636, 15.277], [-15.057, 6.617, 15.273], [-7.91, 2.054, 15.249], [-2.846, 2.032, 15.22], [-13.128, 2.07, 15.341], [-6.894, 4.582, 15.563], [-2.05, 4.549, 15.696], [-12.067, 4.605, 15.597], [-5.884, -0.009, 15.573], [-0.754, 0.007, 15.508], [-10.848, 0.022, 15.653], [-15.599, 15.121, 18.13], [-17.442, 8.268, 18.046], [-19.895, 11.218, 18.018], [-23.976, 6.724, 17.847], [-21.932, 13.485, 17.759], [-26.188, 9.128, 17.889], [-12.639, 11.449, 18.192], [-12.914, 7.057, 18.092], [-15.422, 10.495, 18.144], [-17.329, 12.776, 17.83], [-21.78, 8.87, 17.753], [-19.883, 6.495, 18.291], [-24.049, 11.363, 18.081], [-26.371, 13.846, 17.602], [-11.8, 5.861, 20.604], [-14.197, 8.718, 20.471], [-16.329, 11.562, 20.774], [-20.898, 7.731, 20.823], [-18.488, 13.879, 20.575], [-22.902, 9.982, 20.624], [-25.206, 12.71, 20.592], [-14.589, 13.976, 20.758], [-16.782, 7.184, 20.797], [-18.882, 9.972, 20.573], [-23.205, 5.81, 20.587], [-21.139, 12.479, 20.77], [-25.436, 8.386, 20.883], [-12.092, 10.788, 21.032], [-15.248, 14.658, 23.59], [-17.443, 8.109, 23.59], [-19.638, 10.729, 23.59], [-24.028, 6.799, 23.59], [-21.833, 13.348, 23.59], [-26.222, 9.419, 23.59], [-13.054, 12.039, 23.59], [-13.602, 8.109, 23.59], [-15.797, 10.729, 23.59], [-17.992, 13.349, 23.59], [-22.382, 9.419, 23.59], [-20.187, 6.799, 23.59], [-24.576, 12.039, 23.59], [-26.771, 14.659, 23.59], [-11.956, 6.144, 26.523], [-14.151, 8.764, 26.523], [-16.346, 11.384, 26.523], [-20.736, 7.454, 26.523], [-18.541, 14.004, 26.523], [-22.93, 10.074, 26.523], [-25.125, 12.694, 26.523], [-14.7, 14.004, 26.523], [-16.895, 7.454, 26.523], [-19.089, 10.074, 26.523], [-23.479, 6.144, 26.523], [-21.284, 12.694, 26.523], [-25.674, 8.764, 26.523], [-12.505, 11.384, 26.523]]}, "notes_on_the_results": {"warnings": ["The first layer's atoms have moved sideways against one another by 0.6 Å in rms, so that layer has turned or rearranged under the rest of the film, and the results are for that structure. In PET-MAD this placing takes 0.28 J/m² to part, against a median of 0.25 for all 16."]}, "run_times": ["search of a film's placings with PET-MAD (200 atoms): 161 s on 16 vCPUs (Intel Xeon).", "r²SCAN+rVV10 relaxation of a slab, 5 runs (56 to 200 atoms): 92 to 2,192 s each on 16 vCPUs (AMD EPYC, Intel Xeon).", "r²SCAN+rVV10 levels of a slab (200 atoms): 241 s on 16 vCPUs (AMD EPYC)."]}